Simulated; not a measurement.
{"formula": "BaSr2F6", "space_group": "I4/mmm", "property": "shifts of the vibrations at Γ with pressure", "method": {"name": "harmonic modes at Γ, from force constants by perturbation theory in r²SCAN, in cells with 2% less and more volume, with the shape and atoms relaxed", "program": "The DFT code, with our own scripts for the modes and their slopes", "known_error": "In our tests on 14 insulators without moments, half of 62 measured slopes, all under 10 cm⁻¹ per GPa, were met within 0.4, and nine in ten within 1.1."}, "notes": ["A Grüneisen parameter is −d ln ν/d ln V, and a slope is that times the frequency over the bulk modulus, both at zero pressure and 0 K.", "In our tests, two codes' Grüneisen parameters differed by up to 0.15 for lines above 170 cm⁻¹, and mostly by up to 0.4 for those from 90 to 150, and none under 90 was compared. For a line near 90 cm⁻¹ that pressure softens fast, they were −5.9 and −4.4.", "Polar modes are taken at their transverse frequencies.", "The remaining notes are on the crystal's structure and ground state.", "The gap of a halide in r²SCAN is typically 25 to 35% too narrow, by our tests."], "values": {"highest_mode_slope_cm-1_per_GPa": 6.2, "highest_mode_gruneisen_parameter": 1.21, "least_gruneisen_parameter_of_modes_from_50_cm-1": 0.9, "modes": [{"frequency_cm-1": 84, "symmetry": "Eu", "allowed_in": "infrared", "gruneisen_parameter": 0.9, "slope_cm-1_per_GPa": 1.1, "kinetic_energy_and_motion": "Ba 52%, Sr 31%, F 16%"}, {"frequency_cm-1": 101, "symmetry": "Eg", "allowed_in": "Raman", "gruneisen_parameter": 1.1, "slope_cm-1_per_GPa": 1.6, "kinetic_energy_and_motion": "Sr 81%, F 19%"}, {"frequency_cm-1": 157, "symmetry": "A2u", "allowed_in": "infrared", "gruneisen_parameter": 1.3, "slope_cm-1_per_GPa": 2.9, "kinetic_energy_and_motion": "Ba 57%, Sr 33%"}, {"frequency_cm-1": 170, "symmetry": "A1g", "allowed_in": "Raman", "gruneisen_parameter": 1.26, "slope_cm-1_per_GPa": 3.1, "kinetic_energy_and_motion": "Sr 88%"}, {"frequency_cm-1": 183, "symmetry": "B1g", "allowed_in": "Raman", "gruneisen_parameter": 2.39, "slope_cm-1_per_GPa": 6.3, "kinetic_energy_and_motion": "F 100%"}, {"frequency_cm-1": 187, "symmetry": "Eu", "allowed_in": "infrared", "gruneisen_parameter": 2.57, "slope_cm-1_per_GPa": 7.0, "kinetic_energy_and_motion": "F 88%; stretches Sr–F"}, {"frequency_cm-1": 194, "symmetry": "Eg", "allowed_in": "Raman", "gruneisen_parameter": 2.71, "slope_cm-1_per_GPa": 7.6, "kinetic_energy_and_motion": "F 82%, Sr 18%; stretches Sr–F"}, {"frequency_cm-1": 205, "symmetry": "Eu", "allowed_in": "infrared", "gruneisen_parameter": 2.75, "slope_cm-1_per_GPa": 8.1, "kinetic_energy_and_motion": "F 71%, Sr 26%; stretches Sr–F"}, {"frequency_cm-1": 208, "symmetry": "A2u", "allowed_in": "infrared", "gruneisen_parameter": 2.56, "slope_cm-1_per_GPa": 7.7, "kinetic_energy_and_motion": "F 72%, Sr 22%; stretches Sr–F"}, {"frequency_cm-1": 208, "symmetry": "B2u", "allowed_in": "neither Raman nor infrared", "gruneisen_parameter": 2.19, "slope_cm-1_per_GPa": 6.6, "kinetic_energy_and_motion": "F 100%; stretches Ba–F and Sr–F"}, {"frequency_cm-1": 266, "symmetry": "Eu", "allowed_in": "infrared", "gruneisen_parameter": 1.61, "slope_cm-1_per_GPa": 6.2, "kinetic_energy_and_motion": "F 97%; stretches Ba–F and Sr–F"}, {"frequency_cm-1": 270, "symmetry": "Eg", "allowed_in": "Raman", "gruneisen_parameter": 1.74, "slope_cm-1_per_GPa": 6.8, "kinetic_energy_and_motion": "F 99%; stretches Sr–F"}, {"frequency_cm-1": 274, "symmetry": "Eg", "allowed_in": "Raman", "gruneisen_parameter": 1.53, "slope_cm-1_per_GPa": 6.1, "kinetic_energy_and_motion": "F 99%; stretches Ba–F and Sr–F"}, {"frequency_cm-1": 278, "symmetry": "B1g", "allowed_in": "Raman", "gruneisen_parameter": 1.62, "slope_cm-1_per_GPa": 6.5, "kinetic_energy_and_motion": "F 100%"}, {"frequency_cm-1": 351, "symmetry": "A1g", "allowed_in": "Raman", "gruneisen_parameter": 1.17, "slope_cm-1_per_GPa": 6.0, "kinetic_energy_and_motion": "F 88%"}, {"frequency_cm-1": 357, "symmetry": "A2u", "allowed_in": "infrared", "gruneisen_parameter": 1.21, "slope_cm-1_per_GPa": 6.2, "kinetic_energy_and_motion": "F 91%; stretches Sr–F"}], "bulk_modulus_GPa": 69, "percent_change_of_axes_for_1_percent_of_volume": {"a": 0.35, "c": 0.3}}, "structure": {"cell": {"a": 4.177, "c": 17.895}, "sites": [["Ba", "2a", 0, 0, 0], ["Sr", "4e", 0, 0, 0.3295], ["F", "4d", 0, 0.5, 0.25], ["F", "8g", 0, 0.5, 0.0904]], "relaxed_in": "r²SCAN", "starting_structure": "a calculated one from the Alexandria database"}, "ground_state": {"method": "r²SCAN", "program": "dft", "energy_above_hull_meV_per_atom": 14, "magnetic_order": "none"}, "notes_on_the_results": {"notes": ["A separate calculation of its harmonic spectrum, by frozen waves, found no imaginary mode at its own wavevectors."]}, "run_times": {"this_property": ["r²SCAN relaxation in a fixed cell, 5 runs (9 atoms, 243 k-points): from 13 s (1 step) to 18 s (4 steps) on 4 vCPUs (AMD EPYC), summing to 77 s.", "r²SCAN DFPT Γ-point phonons with their ground state, 3 runs (9 atoms, 64 k-points): 11 to 18 s each on 16 vCPUs (Intel Xeon), summing to 41 s.", "Together these used 16 vCPU-minutes."]}}